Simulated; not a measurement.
{"formula": "Mg2VO2(BO3)", "space_group": "Pbam", "property": "orbital make-up of the electronic states", "method": {"name": "r²SCAN+U (U = 1 eV on V), with Löwdin's projections of the states", "program": "our DFT code", "known_error": "In our tests on eleven compounds of Cr to Ni, VASP's U, which acts on other orbitals than our DFT code's, gave the d states 1 to 9 points more of the valence edge, in one made the lowest empty state another band's, and moved the d states' centre up by up to 0.4 eV and the anion's p down by up to 0.6 in the five where those were compared, while another choice of orbitals often changes a share by 10 to 60% of itself."}, "notes": ["Our DFT code projects the states on free atoms' orbitals, made orthogonal by Löwdin's method, and our own script averages over energy, so counts and shares are approximate.", "A shell's centre is the mean energy of the middle 80% of its filled states, over all its element's atoms, and its marks are the means around their 10% and 90% points. Its count includes its share of the bonds, so a formally empty shell has one too.", "What a shell has below the lowest energy that is counted, as in the 2s bands of N, O and F, is left out, so its count can be short.", "Energies are from the valence-band top, and states are counted down to −12 eV. A shell may have gaps between its marks, so its centre is a mean and needn't be a level. Weight in a distant band can pull a mark far out, and the centre too.", "The U lowers the filled states of the shell that it acts on and raises the empty ones, so these figures depend on its size.", "The shares of the highest filled and the lowest empty state are means over any states that are degenerate with them. Those within 0.3 eV can differ, since a flatter band nearby can outweigh that state.", "The rest of the states lies in shells that aren't named, such as most elements' outer s, or in no orbital, as between the atoms. Most metals' empty p shells aren't projected on, so their neighbours' counts and shares take in part of that weight.", "The remaining notes are on the crystal's structure and ground state.", "In our tests on oxides, the gap in r²SCAN with a U missed measured ones by 0.5 eV on average, and was about as often too wide as too narrow.", "r²SCAN+U can choose the wrong magnetic order, or give one to a crystal that really has none."], "caution": "The crystal's structure or ground state is in some doubt; see the notes after the results.", "values": {"filled_shells": {"V 3d": {"electrons_per_atom": 3.1, "centre_eV": -2.37, "lower_mark_eV": -5.9, "upper_mark_eV": -0.1}, "B 2p": {"electrons_per_atom": 1.0, "centre_eV": -6.51, "lower_mark_eV": -7.5, "upper_mark_eV": -4.5}, "O 2p": {"electrons_per_atom": 5.2, "centre_eV": -4.52, "lower_mark_eV": -7.4, "upper_mark_eV": -2.8}}, "shares_within_0.3_eV_of_the_valence_band_top_percent": {"V 3d": 73, "O 2p": 24, "the rest": 3}, "shares_within_0.3_eV_of_the_conduction_band_bottom_percent": {"V 3d": 83, "O 2p": 14, "the rest": 3}, "shares_of_the_highest_filled_state_percent": {"V 3d": 67, "O 2p": 30, "B 2p": 1, "the rest": 2}, "shares_of_the_lowest_empty_state_percent": {"V 3d": 82, "O 2p": 13, "the rest": 5}}, "structure": {"cell": {"a": 9.271, "b": 12.313, "c": 2.992}, "sites": [["Mg", "2a", 0, 0, 0], ["Mg", "2d", 0, 0.5, 0.5], ["Mg", "4g", 0.0022, 0.2814, 0], ["V", "4h", 0.2397, 0.1154, 0.5], ["B", "4h", 0.2253, 0.8606, 0.5], ["O", "4g", 0.1081, 0.1424, 0], ["O", "4g", 0.117, 0.5772, 0], ["O", "4h", 0.1263, 0.3581, 0.5], ["O", "4h", 0.1487, 0.9573, 0.5], ["O", "4h", 0.1486, 0.7638, 0.5]], "relaxed_in": "r²SCAN+U (U = 1 eV on V)", "starting_structure": "a guess, made by putting other elements into another crystal's structure, and relaxing or resizing it with learned potentials"}, "ground_state": {"method": "r²SCAN+U", "program": "our DFT code", "energy_above_hull_meV_per_atom": 0, "magnetic_order": "antiferromagnetic", "kind_of_order_is_decided_in_this_method": false}, "notes_on_the_results": {"notes": ["The remaining notes are on the crystal's structure and ground state.", "The magnetic order is undecided, since the lowest states are too close to rank with confidence.", "The gap depends on the order: in r²SCAN+U and on the same k-points, another state, with a net moment of 1.0 μB per formula unit, has a gap that is 0.10 eV narrower.", "The electrons with a U may settle in several states, and this is the lowest that a search found in this cell."]}, "run_times": {"this_property": ["Our DFT code, r²SCAN+U single point with density of states (36 atoms, 81 k-points, 570-point k-mesh for the density of states, spin-polarised): 3.7 min on 16 vCPUs (AMD EPYC)."]}}